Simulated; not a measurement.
{"formula": "BaMn2Sb2", "space_group": "I4/mmm", "property": "electric field gradients and quadrupole couplings", "method": {"name": "r²SCAN+rVV10", "program": "dft", "known_error": "In our tests on 74 crystals, none a known magnet or with a U, 83 quadrupole couplings lay typically 10% from the measured ones, but small ones can be far off, and in four salts with nearly degenerate d orbitals Fe's Mössbauer splittings were mostly 1.6 to 3 times too large."}, "notes": ["The gradients are for atoms at rest. Vzz is the tensor's principal value of largest size. A coupling is the size of eQVzz/h, for the isotope's tabulated quadrupole moment Q (Stone, IAEA, INDC(NDS)-0833, 2021).", "Spin–orbit coupling is left out, which can move the gradients at and beside Sb. In our tests it moved some heavy elements' by next to nothing, and Bi's in Bi₂Se₃ by over half.", "The gradients are those of the magnetic state, whose order, uneven filling of the orbitals or slight distortion can give a site a gradient or an asymmetry that the structure's symmetry forbids. Where it makes a site's atoms differ, the largest is given. An NQR line leaves out the hyperfine field of that order, which would split it.", "The remaining notes are on the crystal's structure and ground state.", "Without a U, the gap in r²SCAN+rVV10 of a compound with moments on an open d shell can be several times too narrow.", "r²SCAN+rVV10 can choose the wrong magnetic order, or give one to a crystal that really has none."], "values": {"sites": {"Ba": {"Vzz_1e21_V_per_m2": -1.41, "asymmetry": 0.0, "isotope": "137Ba", "quadrupole_coupling_size_MHz": 8.03, "highest_NQR_line_MHz": 4.01}, "Mn": {"Vzz_1e21_V_per_m2": 1.57, "asymmetry": 0.0, "isotope": "55Mn", "quadrupole_coupling_size_MHz": 12.6, "highest_NQR_line_MHz": 3.77}, "Sb": {"Vzz_1e21_V_per_m2": 0.148, "asymmetry": 0.0, "Vzz_axis": "along c", "isotope": "121Sb", "quadrupole_coupling_size_MHz": 1.95, "highest_NQR_line_MHz": 0.585}}}, "structure": {"cell": {"a": 4.396, "c": 14.269}, "sites": [["Ba", "2a", 0, 0, 0], ["Mn", "4d", 0, 0.5, 0.25], ["Sb", "4e", 0, 0, 0.3643]], "relaxed_in": "r²SCAN+rVV10", "starting_structure": "a calculated one from the Materials Project"}, "ground_state": {"method": "r²SCAN+rVV10", "program": "dft", "energy_above_hull_meV_per_atom": 0, "magnetic_order": "antiferromagnetic"}, "notes_on_the_results": {"notes": ["By Löwdin's projections, Sb's p orbital along the axis of Vzz holds 1.41 electrons, and the two across it 1.41 each on average. These counts move charge from anions to cations, so they compare only between sites with like neighbours, and to about 0.03 electron. In our tests an imbalance of under 0.2 electron followed the gradient poorly."]}, "run_times": {"this_property": ["r²SCAN+rVV10 single point with electric field gradients (5 atoms, 288 k-points, spin-polarised): 35 s on 4 vCPUs (Intel Xeon).", "r²SCAN+rVV10 single point (5 atoms, 288 k-points, spin-polarised): 43 s on 4 vCPUs (Intel Xeon).", "Together these used 5.2 vCPU-minutes."]}}